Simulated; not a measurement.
{"formula": "Ca4SbAsN", "space_group": "Cmcm", "property": "band gap", "method": {"name": "HSE06, without phonons or spin–orbit coupling, but for the values that name the coupling", "program": "dft", "known_error": "In our tests HSE06 closed several narrow gaps, of up to 0.3 eV, and an optical one of 0.75 eV. A zero can also be false where the real crystal has a lower symmetry."}, "notes": ["The calculation keeps the crystal's symmetry, so it could miss a gap that needs orbitals or charges to order, or atoms to pair."], "structure": {"cell": {"a": 6.63, "b": 15.557, "c": 6.634}, "sites": [["Ca", "4c", 0, 0.0832, 0.25], ["Ca", "4c", 0, 0.4078, 0.25], ["Ca", "8d", 0.25, 0.25, 0], ["Sb", "4c", 0, 0.6071, 0.25], ["As", "4c", 0, 0.8855, 0.25], ["N", "4c", 0, 0.2494, 0.25]], "relaxed_in": "r²SCAN+rVV10", "starting_structure": "a calculated one from the Alexandria database"}, "values": {"band_gap_eV": 0.0, "band_gap_with_spin_orbit_eV": 0.0}, "ground_state": {"method": "r²SCAN+rVV10", "program": "dft", "energy_above_hull_meV_per_atom": 101, "band_gap_eV": 0.0, "band_gap_with_spin_orbit_eV": 0.0, "magnetic_order": "none"}, "notes_on_the_results": {"notes": ["When HSE06 is made self-consistent with spin–orbit coupling, there is still no gap."]}, "run_times": {"this_property": ["HSE06 single point with band energies (14 atoms, 48 k-points, bands at 4 k-points): 46 s on 16 vCPUs (Intel Xeon).", "r²SCAN+SOC single point with band energies (14 atoms, 90 k-points, with a search for the band edges over many further k-points): 36 s on 16 vCPUs (Intel Xeon).", "HSE06+SOC single point (14 atoms, 48 k-points): 6.9 min on 16 vCPUs (Intel Xeon).", "r²SCAN single point (14 atoms, 36 k-points): 14 s on 4 vCPUs (Intel Xeon).", "r²SCAN single point (14 atoms, 288 k-points): 21 s on 16 vCPUs (Intel Xeon).", "r²SCAN single point with band energies (14 atoms, 144 k-points, bands at 133 k-points): 25 s on 16 vCPUs (Intel Xeon).", "Together these used 2.4 vCPU-hours."]}}